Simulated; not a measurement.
{"formula": "RbScIn2Cl6", "space_group": "R-3", "property": "relaxed structure and formation energy", "method": {"name": "r²SCAN+rVV10", "program": "dft"}, "notes": ["A learned potential took the relaxation's first steps, and DFT finished it. No distortion of lower symmetry was looked for, except any that an order of spins or orbitals brings, so the crystal may be unstable against one.", "The hull is built from a list of measured and predicted phases of these elements, in the same method. Most of those were relaxed by a learned potential and then loosely by DFT, which in a few left the potential's cell as it was.", "In our tests the cohesive energies of 22 transition metals missed by 0.4 eV per atom on average, and a compound carries its elements' errors in proportion.", "Our list of phases has no other structure of this formula, so none was compared.", "The gap of a halide in r²SCAN+rVV10 is typically 25 to 35% too narrow, by our tests."], "caution": "Some of these results are doubtful; see the notes after them.", "values": {"formation_energy_eV_per_atom": -1.872, "energy_above_hull_meV_per_atom": 32, "cohesive_energy_eV_per_atom": 3.69, "band_gap_eV": 3.27, "gap_is_direct": false, "least_direct_gap_eV": 3.36, "density_g_per_cm3": 3.11, "volume_Å3_per_atom": 30.53, "magnetic_order": "none", "dimensions_of_bonding": 3, "is_polar": false, "nearest_neighbours_Å": {"Sc–Cl": 2.48, "In–Cl": 3.01, "Rb–Cl": 3.2}, "neighbours": {"Rb": "6 Cl at 3.20 Å", "Sc": "6 Cl at 2.48 Å [ScCl₆ octahedron]", "In": "6 Cl (3 at 3.01 and 3 at 3.31 Å)", "Cl": "1 Sc at 2.48 Å, 2 In at 3.01 and 3.31 Å and 1 Rb at 3.20 Å"}, "shortest_distances_of_other_pairs_Å": {"Sc–In": 3.73}, "lowest_mixture_of_other_formulas": [{"formula": "Rb3Sc2Cl9", "space_group": "R-3c", "share_of_atoms": 0.467, "formation_energy_eV_per_atom": -2.495, "structure_is_by_analogy": true}, {"formula": "ScIn3Cl6", "space_group": "C2/c", "share_of_atoms": 0.333, "formation_energy_eV_per_atom": -1.614, "structure_is_by_analogy": true}, {"formula": "In7Cl9", "space_group": "Pa-3", "share_of_atoms": 0.178, "formation_energy_eV_per_atom": -1.137, "structure_is_from": "the Materials Project"}, {"formula": "In", "share_of_atoms": 0.022}], "energy_above_that_mixture_meV_per_atom": 32}, "structure": {"cell": {"a": 8.134, "c": 15.987}, "sites": [["Rb", "3a", 0, 0, 0], ["Sc", "3b", 0, 0, 0.5], ["In", "6c", 0, 0, 0.2664], ["Cl", "18f", 0.0315, 0.2596, 0.5926]], "relaxed_in": "r²SCAN+rVV10", "before_relaxation": {"source": "a calculated one from the Alexandria database", "space_group": "R3", "cell": {"a": 7.761, "c": 19.489}, "sites": [["Rb", "3a", 0, 0, 0], ["Sc", "3a", 0, 0, 0.4913], ["In", "3a", 0, 0, 0.287], ["In", "3a", 0, 0, 0.7904], ["Cl", "9b", 0.0428, 0.4201, 0.2262], ["Cl", "9b", 0.0853, 0.683, 0.0761]]}}, "notes_on_the_results": {"notes": ["The crystal's relaxation moved far from the starting structure.", "The crystal's relaxation began in space group R3 with 10 atoms in the primitive cell, and ended within 0.03 Å of the higher symmetry of space group R-3.", "Through its 6 Cl, Sc shares faces with 2 In, and corners with 6 In. Through its 6 Cl, In shares a face with 1 Sc, edges with 3 In, and corners with 3 Sc. That count leaves out Rb.", "The formation energy is relative to bcc Rb, hcp Sc (ferromagnetic in r²SCAN+rVV10, unlike the real metal; the moments lower that metal by about 40 meV per Sc atom), fcc In and Cl₂ molecules.", "No moments survive from a start with parallel spins.", "The band gap is indirect, from the zone-boundary point k = (0, 0, 1.5) to Γ. The least direct gap lies at Γ. Here k is in the reciprocal axes of the conventional cell."], "on_the_method": {"known_error": "On compounds with a large volume per atom in our tests, it missed measured formation enthalpies by 0.06 eV per atom and volumes by 1.7% on average. Its competing phases and elements may have used any of our builds. Put on one zero, their energies agreed within 0.13 meV per atom in nine of ten, but about one magnetic run in fifty ended in another state."}}, "run_times": {"relaxation_and_ground_state": ["The learned potential PET-MAD, first guess at the structure, which DFT may not use (10 atoms): 12 s on 4 vCPUs (Intel Xeon).", "r²SCAN+rVV10 single point (10 atoms, 3×3×3 k-mesh, spin-polarised): 27 s on 4 vCPUs (Intel Xeon).", "r²SCAN+rVV10 relaxation (10 atoms, 3×3×3 k-mesh, 10 steps): 28 s on 4 vCPUs (Intel Xeon).", "r²SCAN+rVV10 relaxation, 2 runs (10 atoms, 2 steps): 7 s (50 k-points) and 8 s (162 k-points) on 16 vCPUs (Intel Xeon).", "r²SCAN+rVV10 single point with band energies (10 atoms, 50 k-points, bands at 46 k-points): 10 s on 16 vCPUs (Intel Xeon).", "r²SCAN+rVV10 single point with band energies (10 atoms, 50 k-points, bands at 22 k-points): 30 s on 4 vCPUs (Intel Xeon).", "Together these used 13 vCPU-minutes."]}}